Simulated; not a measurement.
{"material": "amorphous SiO₂/largely crystalline HfO₂ with an oxide layer of 75% Sn and 25% Sc", "family": "dipole layers between amorphous silica and largely crystalline hafnia", "design": {"dopant": "Sc", "codopant": "Sn", "share": 75}, "added_cations_1e14_per_cm2": {"Sc": 1.81, "Sn": 5.44}, "method": "Learned potentials made this structure. NEP89 quenched the two films, and PET-MAD relaxed them, and then, with every mass set to 25 u, melted the middle of the stack at 5000 K, held it at 3200 K for 4.5 ps, cooled it to 1400 K in 9 ps and then to 100 K, and relaxed it. r²SCAN at 500 eV (PAW, Γ point, dipole correction) then relaxed it for up to 12 steps, towards 0.12 eV/Å. Atoms tagged 0 stayed where the potentials put them, and those tagged 2 moved as one body. The undoped stacks' and crystalline oxides' values were calculated beforehand in the DFT code, with the same PAW files. A threshold shift is the vacuum step of a blank, which is the same stack with a layer of HfO₂, less this stack's.", "check_against_measurements": "This method missed its check: for six elements, differences between mean shifts were 0.32 V off, where 0.25 was allowed and predicting no change gives 0.44. That supports a large change's direction, and not its size. The other quantities are unchecked. Measured with Sc alone, in other stacks: −0.05 V for a whole film of its oxide, with fixed charge taken out (Adachi et al., ECS Transactions 11(4), 157, 2007). No measured shift was compared for Sn.", "limits": "There is no silicon channel, gate metal or fixed charge, and the layer was put at the interface by hand. The potentials have no explicit long-range electrostatics. PET-MAD's energies favour large dipoles more than r²SCAN's do, so it probably exaggerates differences between layers. The slab's free faces can set its gap. The melt's height is fixed by an assumed volume for each oxide, which the added thickness mostly repeats.", "note": "This is one small glass. Its step scatters from glass to glass by 0.6 to 1.2 V, depending on the layer, so only the mean of many is a prediction. A state's shares are as the DFT code divides it among the atoms, and another division would give other shares.", "zero_of_the_shifts": "The blank only adds HfO₂ to HfO₂, which should shift nothing, yet its vacuum step lies 0.26 ± 0.05 V from that of the stack with no layer, for an unknown cause. So the zero of these shifts is unsure by about that much, and those from the blank were mostly more negative than the measured ones. This layer's mean shift is negative from the blank and positive from the stack with no layer, so the calculation doesn't show which way it moves a threshold.", "threshold_shift_of_all_cells_V": {"mean": -0.063, "standard_error": 0.071, "cells": 120, "mean_from_the_stack_with_no_layer": 0.221}, "r2SCAN": {"vacuum_step_hafnia_less_silica_eV": -2.005, "slab_gap_eV": 3.011, "highest_filled_state_shares": {"O": 0.96, "Si": 0.02, "Hf": 0.0, "Sc": 0.01, "Sn": 0.0}, "lowest_empty_state_shares": {"O": 0.57, "Si": 0.01, "Hf": 0.08, "Sc": 0.0, "Sn": 0.34}, "threshold_shift_V": 1.007, "largest_force_left_eV_per_angstrom": 0.084, "dopants": {"Sc": {"effective_coordination_number": 3.99, "oxygen_bond_angstrom": 2.022, "share_of_its_oxygens_on_Si": 0.5, "share_of_its_oxygens_on_Hf": 0.25}, "Sn": {"effective_coordination_number": 5.07, "oxygen_bond_angstrom": 2.034, "share_of_its_oxygens_on_Si": 0.54, "share_of_its_oxygens_on_Hf": 0.42}}, "Si_O_Si_bridges": 37, "oxygens_on_one_Si": 22, "O_O_bonds": 0}, "structure_from_the_learned_potentials": {"cell_angstrom": [10.5, 10.5, 30.0], "elements": "O O Si Si Si Si O Si O O O Si O O O O O O O O Si Si Si Si O O O O O O O Si O O O O O O Si O Si O O O Si Si Si Si O O Si Si Si O O O Si O O O O O O Si Si Si O O O O O O Hf O O O Hf O Hf O O Hf Hf O Hf O O O O Hf O Hf Hf O O O O O O O O O O O O O O O O Hf O O Hf Hf O Hf O O O O Hf Hf Hf O Hf Hf Hf Hf O O O O O O Hf O O O O Hf Hf O O Hf O O Sc Sn Sn O Sn O Sn Sn Sn O O O O O O O O O Sc O O", "tags": "01000011111001110101001001000010001001101101101111101111101100010011000011211122222122212221112211222121211111121222211212121221121122211211212111111111111111111111111", "positions_angstrom": [[1.488, 1.186, 7.29], [3.857, 1.338, 10.448], [5.208, 3.607, 6.634], [2.001, 6.512, 8.855], [0.108, 1.765, 7.985], [2.524, 10.424, 7.064], [10.374, 3.729, 11.502], [2.108, 1.549, 15.948], [4.015, 1.733, 13.057], [2.275, 10.445, 12.183], [6.764, 2.95, 18.249], [10.142, 4.735, 8.285], [2.964, 9.984, 8.583], [9.5, 8.874, 10.79], [4.748, 9.392, 10.307], [6.015, 3.294, 15.914], [0.076, 7.246, 5.491], [8.02, 7.069, 13.72], [6.92, 10.474, 6.503], [5.846, 9.574, 12.766], [5.449, 0.636, 6.837], [6.545, 5.991, 6.776], [3.632, 6.305, 11.256], [3.738, 6.014, 6.499], [5.057, 3.62, 8.251], [6.462, 3.758, 10.39], [7.717, 6.801, 6.02], [5.443, 2.107, 6.158], [2.614, 6.814, 5.667], [1.752, 9.341, 6.133], [2.465, 6.999, 10.313], [5.653, 4.68, 9.314], [9.348, 0.839, 7.476], [1.266, 7.563, 7.859], [7.042, 8.228, 10.912], [9.539, 5.99, 7.464], [3.376, 6.123, 8.084], [9.963, 5.023, 16.651], [9.386, 4.909, 11.191], [9.103, 8.836, 6.606], [5.54, 8.654, 11.49], [0.224, 1.815, 9.599], [10.342, 3.314, 7.504], [10.164, 1.259, 12.153], [6.727, 3.848, 11.99], [9.23, 7.217, 6.42], [3.046, 1.325, 11.862], [5.772, 9.85, 15.497], [4.523, 5.334, 10.309], [9.133, 4.781, 9.588], [0.412, 2.268, 11.167], [4.172, 0.146, 9.462], [10.363, 3.863, 15.516], [8.031, 4.796, 12.052], [10.145, 6.247, 11.826], [9.34, 2.761, 19.942], [7.844, 7.372, 15.304], [7.96, 9.428, 8.7], [1.955, 2.477, 11.573], [7.62, 0.33, 10.881], [6.523, 4.466, 6.208], [3.907, 4.44, 6.072], [3.986, 0.092, 6.317], [8.046, 9.401, 10.278], [1.427, 7.761, 6.242], [8.323, 10.082, 7.274], [4.647, 7.38, 11.912], [2.789, 5.643, 12.481], [5.176, 6.732, 6.309], [1.083, 5.178, 8.895], [6.45, 5.825, 8.427], [5.37, 0.556, 8.456], [7.593, 1.869, 20.332], [0.632, 8.209, 13.312], [7.513, 4.302, 22.687], [4.064, 3.326, 18.586], [5.86, 9.658, 19.184], [5.919, 5.658, 20.898], [7.513, 8.083, 24.066], [0.518, 6.836, 22.484], [4.013, 4.308, 22.696], [5.764, 5.419, 22.97], [4.011, 8.086, 24.072], [9.213, 8.24, 20.84], [5.763, 0.174, 22.978], [0.513, 4.307, 22.696], [9.263, 1.537, 24.458], [6.844, 8.644, 15.514], [2.262, 1.542, 24.466], [4.013, 2.838, 24.09], [5.763, 1.539, 24.456], [0.386, 6.922, 20.333], [7.577, 6.91, 20.325], [1.099, 5.792, 18.544], [2.263, 9.234, 24.503], [2.263, 3.986, 24.509], [8.907, 3.137, 15.57], [0.362, 0.098, 19.05], [9.259, 3.982, 24.508], [0.516, 9.561, 22.686], [4.005, 1.589, 22.503], [4.073, 8.725, 18.803], [2.262, 6.792, 24.449], [4.104, 5.837, 18.99], [7.512, 1.584, 22.501], [7.593, 0.406, 19.0], [4.327, 0.763, 18.793], [7.361, 5.46, 18.663], [2.193, 0.913, 17.409], [5.728, 4.513, 19.303], [3.71, 2.07, 15.729], [4.001, 6.837, 22.486], [9.132, 9.507, 19.334], [0.515, 8.084, 24.071], [5.765, 9.23, 24.498], [2.263, 0.18, 22.984], [7.513, 9.557, 22.68], [2.021, 8.258, 20.191], [5.83, 0.03, 17.01], [4.011, 9.561, 22.686], [2.346, 9.864, 18.71], [0.513, 2.837, 24.09], [3.997, 1.841, 20.43], [9.264, 6.787, 24.438], [0.397, 1.622, 20.388], [9.263, 5.418, 22.97], [2.263, 5.424, 22.975], [3.873, 7.346, 20.37], [5.701, 0.411, 20.85], [5.766, 3.984, 24.509], [7.27, 5.973, 15.92], [2.397, 0.476, 20.727], [5.761, 6.79, 24.436], [0.515, 1.589, 22.503], [7.513, 2.835, 24.086], [8.93, 9.824, 13.473], [9.205, 0.435, 20.934], [9.262, 9.227, 24.496], [1.741, 8.661, 17.137], [0.369, 6.964, 16.909], [9.264, 0.174, 22.979], [1.712, 6.862, 15.281], [7.511, 6.831, 22.482], [7.792, 4.32, 16.784], [9.269, 5.714, 20.809], [1.604, 0.352, 14.926], [2.417, 8.864, 15.291], [5.303, 2.652, 14.14], [5.131, 1.957, 17.257], [10.189, 7.858, 18.605], [2.491, 4.6, 19.187], [4.271, 9.315, 15.269], [9.221, 7.998, 12.53], [7.364, 0.392, 12.844], [1.167, 6.192, 13.411], [7.469, 8.374, 18.83], [9.299, 7.695, 15.969], [6.274, 0.711, 14.635], [0.282, 4.603, 14.154], [2.056, 2.926, 20.151], [5.774, 2.968, 20.628], [5.74, 8.156, 20.607], [5.54, 4.311, 12.997], [1.098, 2.842, 15.917], [0.574, 10.388, 13.153], [6.977, 2.371, 12.757], [2.247, 5.732, 20.868]]}, "structure_after_r2SCAN": {"cell_angstrom": [10.5, 10.5, 30.0], "elements": "O O Si Si Si Si O Si O O O Si O O O O O O O O Si Si Si Si O O O O O O O Si O O O O O O Si O Si O O O Si Si Si Si O O Si Si Si O O O Si O O O O O O Si Si Si O O O O O O Hf O O O Hf O Hf O O Hf Hf O Hf O O O O Hf O Hf Hf O O O O O O O O O O O O O O O O Hf O O Hf Hf O Hf O O O O Hf Hf Hf O Hf Hf Hf Hf O O O O O O Hf O O O O Hf Hf O O Hf O O Sc Sn Sn O Sn O Sn Sn Sn O O O O O O O O O Sc O O", "tags": "01000011111001110101001001000010001001101101101111101111101100010011000011211122222122212221112211222121211111121222211212121221121122211211212111111111111111111111111", "positions_angstrom": [[1.488, 1.186, 7.29], [3.864, 1.35, 10.441], [5.208, 3.607, 6.634], [2.001, 6.512, 8.855], [0.108, 1.765, 7.985], [2.524, 10.424, 7.064], [10.406, 3.677, 11.505], [2.236, 1.523, 15.934], [4.074, 1.637, 13.072], [2.322, 10.392, 12.164], [6.881, 2.965, 18.238], [10.142, 4.735, 8.285], [2.964, 9.984, 8.583], [9.494, 8.76, 10.759], [4.739, 9.406, 10.331], [6.152, 3.241, 15.882], [0.076, 7.246, 5.491], [8.056, 7.041, 13.705], [6.92, 10.474, 6.503], [5.912, 9.529, 12.764], [5.449, 0.636, 6.837], [6.545, 5.991, 6.776], [3.638, 6.3, 11.247], [3.738, 6.014, 6.499], [5.057, 3.62, 8.251], [6.47, 3.758, 10.387], [7.717, 6.801, 6.02], [5.443, 2.107, 6.158], [2.614, 6.814, 5.667], [1.752, 9.341, 6.133], [2.462, 6.993, 10.319], [5.653, 4.68, 9.314], [9.348, 0.839, 7.476], [1.266, 7.563, 7.859], [7.012, 8.175, 10.862], [9.539, 5.99, 7.464], [3.376, 6.123, 8.084], [10.085, 4.986, 16.672], [9.415, 4.856, 11.205], [9.103, 8.836, 6.606], [5.545, 8.637, 11.481], [0.266, 1.797, 9.599], [10.342, 3.314, 7.504], [10.197, 1.194, 12.143], [6.747, 3.804, 11.982], [9.23, 7.217, 6.42], [3.088, 1.282, 11.87], [5.89, 9.824, 15.525], [4.529, 5.332, 10.31], [9.152, 4.769, 9.604], [0.448, 2.22, 11.172], [4.172, 0.146, 9.462], [10.482, 3.828, 15.535], [8.066, 4.727, 12.074], [10.177, 6.184, 11.86], [9.465, 2.797, 19.925], [7.92, 7.324, 15.294], [7.96, 9.428, 8.7], [1.976, 2.428, 11.646], [7.681, 0.262, 10.887], [6.523, 4.466, 6.208], [3.907, 4.44, 6.072], [3.986, 0.092, 6.317], [8.05, 9.326, 10.265], [1.427, 7.761, 6.242], [8.323, 10.082, 7.274], [4.635, 7.38, 11.918], [2.818, 5.612, 12.474], [5.176, 6.732, 6.309], [1.083, 5.178, 8.895], [6.45, 5.825, 8.427], [5.37, 0.556, 8.456], [7.719, 1.909, 20.332], [0.683, 8.172, 13.288], [7.638, 4.359, 22.679], [4.186, 3.376, 18.548], [5.989, 9.696, 19.191], [6.026, 5.71, 20.88], [7.638, 8.14, 24.058], [0.643, 6.894, 22.477], [4.138, 4.365, 22.689], [5.889, 5.476, 22.962], [4.136, 8.143, 24.064], [9.348, 8.284, 20.83], [5.888, 0.232, 22.971], [0.638, 4.364, 22.688], [9.388, 1.594, 24.451], [6.938, 8.599, 15.549], [2.387, 1.599, 24.458], [4.138, 2.895, 24.082], [5.888, 1.596, 24.448], [0.513, 6.953, 20.32], [7.704, 6.94, 20.31], [1.219, 5.815, 18.537], [2.388, 9.292, 24.495], [2.388, 4.044, 24.501], [9.035, 3.09, 15.588], [0.488, 0.127, 19.05], [9.384, 4.04, 24.5], [0.641, 9.618, 22.678], [4.13, 1.646, 22.495], [4.192, 8.774, 18.825], [2.387, 6.849, 24.442], [4.23, 5.884, 18.98], [7.637, 1.642, 22.493], [7.716, 0.443, 19.008], [4.491, 0.824, 18.789], [7.491, 5.476, 18.663], [2.337, 0.89, 17.395], [5.848, 4.557, 19.288], [3.834, 2.059, 15.723], [4.126, 6.894, 22.478], [9.256, 9.539, 19.327], [0.64, 8.142, 24.063], [5.89, 9.287, 24.49], [2.388, 0.237, 22.976], [7.638, 9.614, 22.672], [2.14, 8.279, 20.199], [5.971, 0.037, 17.018], [4.136, 9.619, 22.678], [2.442, 9.857, 18.701], [0.638, 2.894, 24.083], [4.117, 1.883, 20.426], [9.389, 6.844, 24.43], [0.522, 1.658, 20.377], [9.388, 5.475, 22.962], [2.388, 5.482, 22.967], [4.012, 7.382, 20.367], [5.824, 0.46, 20.85], [5.891, 4.041, 24.501], [7.356, 5.926, 15.917], [2.526, 0.516, 20.719], [5.886, 6.847, 24.429], [0.64, 1.646, 22.496], [7.638, 2.892, 24.079], [8.994, 9.77, 13.471], [9.333, 0.482, 20.927], [9.387, 9.285, 24.488], [1.852, 8.643, 17.136], [0.465, 6.952, 16.903], [9.39, 0.231, 22.971], [1.787, 6.856, 15.264], [7.636, 6.888, 22.474], [7.905, 4.281, 16.773], [9.394, 5.756, 20.802], [1.725, 0.327, 14.92], [2.531, 8.844, 15.292], [5.375, 2.574, 14.13], [5.261, 1.967, 17.254], [10.301, 7.881, 18.587], [2.625, 4.636, 19.163], [4.38, 9.311, 15.322], [9.275, 7.954, 12.526], [7.435, 0.335, 12.833], [1.218, 6.168, 13.409], [7.596, 8.403, 18.83], [9.392, 7.628, 15.93], [6.381, 0.663, 14.633], [0.379, 4.573, 14.17], [2.182, 2.962, 20.132], [5.89, 3.021, 20.62], [5.871, 8.203, 20.607], [5.564, 4.239, 13.008], [1.229, 2.819, 15.925], [0.637, 10.35, 13.152], [7.012, 2.31, 12.718], [2.374, 5.756, 20.855]]}, "run_times": ["melt and quench of 2 cells with the learned potential PET-MAD, 64 runs (167 atoms): 2,119 to 5,516 s each on 4 vCPUs (AMD EPYC, Intel Xeon).", "r²SCAN relaxation, 127 runs (167 atoms): 116 to 1,240 s each on 16 vCPUs (AMD EPYC, Intel Xeon).", "HSE06 single point, 4 runs (167 atoms): 439 to 842 s each on 16 vCPUs (AMD EPYC, Intel Xeon)."]}